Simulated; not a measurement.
{"formula": "Y2Rh3Ge", "space_group": "R-3m", "property": "surface energy and work function", "of": {"face": "(1 0 -1 1)", "terminations": ["Rh, with Y at 0.58 Å beneath it as cut", "Y, with Rh2Ge at 1.66 Å beneath it as cut"]}, "method": {"name": "r²SCAN on a slab", "program": "dft", "known_error": "In our r²SCAN tests, work functions were 0.2 eV too low on average and up to 0.7 (37 faces of 16 crystals), and five elements' mean surface energies within 21% of measurement; compounds' are untested."}, "notes": ["The surface stress is rough: in our test on one face of a metal, it went from 0.8 to 1.9 N/m with the mesh and the thickness.", "The cut breaks 29.5 Y–Rh (2.90 to 3.18 Å), 12.7 Y–Y (3.06 to 3.33 Å), 8.4 Rh–Rh (2.79 Å), 8.4 Y–Ge (3.25 Å) and 4.2 Rh–Ge (2.54 Å) bonds per nm², for the two new faces together.", "The slab's two sides differ, so its energy and stress are their means, and any pair of numbers is in the order of the terminations.", "The slab is bare and stoichiometric. A learned potential (PET-OMat) chose its cut and starting positions, from which r²SCAN relaxed it, with its middle held. A reconstruction may have been missed, and no other thickness was tried."], "structure": {"cell": {"a": 5.571, "c": 11.824}, "sites": [["Y", "6c", 0, 0, 0.3705], ["Rh", "9d", 0.5, 0, 0.5], ["Ge", "3a", 0, 0, 0]], "relaxed_in": "r²SCAN", "starting_structure": "a calculated one from the Materials Project", "slab": {"atoms": 24, "thickness_A": 17.9, "surface_cell": {"a": 5.09, "b": 5.09, "gamma": 113.6}}}, "values": {"mean_surface_energy_J_per_m2": 1.74, "work_function_eV": [3.49, 2.27], "mean_tensile_surface_stress_averaged_over_directions_N_per_m": 3.0, "outer_atoms_move_out_from_slab_middle_A": [{"Rh": -0.14}, {"Y": -0.21}]}, "ground_state": {"method": "r²SCAN", "program": "dft", "energy_above_hull_meV_per_atom": 0, "magnetic_order": "none"}, "notes_on_the_results": {"notes": ["Another cut of this face gives 1.64 J/m², as the mean of its two sides.", "Another cut of this face gives 1.67 J/m²."]}, "run_times": {"this_property": ["The learned potential PET-OMat, first guess at the structure, which DFT may not use (6 atoms): 12 s on 4 vCPUs (AMD EPYC).", "The learned potential PET-OMat, screening and relaxations of candidate slabs, 3 runs (at most 112 atoms): from 31 s (1 face) to 2.5 min (12 faces) on 16 vCPUs (Intel Xeon), summing to 3.7 min.", "r²SCAN relaxation in a fixed cell, 7 runs (cell with vacuum): from 28 s (24 atoms, 49 k-points, 5 steps) to 4.2 min (48 atoms, 32 k-points, 7 steps) on 16 vCPUs (AMD EPYC), summing to 12 min.", "r²SCAN single point, 10 runs: from 25 s (24 atoms, 100 k-points, cell with vacuum) to 3.1 min (48 atoms, 66 k-points, cell with vacuum) on 16 vCPUs (AMD EPYC), summing to 13 min.", "r²SCAN single point, 3 runs (6 atoms): from 54 s (1,700 k-points) to 1.9 min (1,980 k-points) on 4 vCPUs (AMD EPYC), summing to 3.7 min.", "Together these used 7.9 vCPU-hours.", "These runs were for 7 cuts of its faces together."]}}